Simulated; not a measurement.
{"formula": "Nb5B6", "space_group": "Cmmm", "property": "surface energy and work function", "of": {"face": "(0 2 1)", "terminations": ["Nb, with Nb at 0.35 Å, Nb at 0.73 Å and B at 1.07 Å beneath it as cut", "Nb, with Nb at 0.37 Å and B at 0.71 Å beneath it as cut"]}, "method": {"name": "r²SCAN on a slab", "program": "dft", "known_error": "In our r²SCAN tests, work functions were 0.2 eV too low on average and up to 0.7 (37 faces of 16 crystals), and five elements' mean surface energies within 21% of measurement; compounds' are untested."}, "notes": ["The surface stress is rough: in our test on one face of a metal, it went from 0.8 to 1.9 N/m with the mesh and the thickness.", "The cut breaks 48.1 Nb–B (2.37 to 2.49 Å) and 34.7 Nb–Nb (2.93 to 3.30 Å) bonds per nm², for the two new faces together.", "The slab's two sides differ, so its energy and stress are their means, and any pair of numbers is in the order of the terminations.", "The slab is bare and stoichiometric. A learned potential (PET-OMat) chose its cut and starting positions, from which r²SCAN relaxed it, with its middle held. A reconstruction may have been missed, and no other thickness was tried."], "structure": {"cell": {"a": 3.155, "b": 22.804, "c": 3.304}, "sites": [["Nb", "2a", 0, 0, 0], ["Nb", "4i", 0, 0.3858, 0], ["Nb", "4j", 0, 0.1943, 0.5], ["B", "4i", 0, 0.2726, 0], ["B", "4j", 0, 0.0818, 0.5], ["B", "4j", 0, 0.4604, 0.5]], "relaxed_in": "r²SCAN", "starting_structure": "a calculated one from the Materials Project", "slab": {"atoms": 44, "thickness_A": 12.7, "surface_cell": {"a": 3.16, "b": 11.98, "gamma": 97.6}}}, "values": {"mean_surface_energy_J_per_m2": 4.01, "work_function_eV": [3.52, 3.35], "mean_tensile_surface_stress_averaged_over_directions_N_per_m": 3.6, "outer_atoms_move_out_from_slab_middle_A": [{"Nb": -0.2}, {"Nb": -0.15}]}, "ground_state": {"method": "r²SCAN", "program": "dft", "energy_above_hull_meV_per_atom": 0, "magnetic_order": "none"}, "notes_on_the_results": {"notes": ["Another cut of this face gives 3.8 J/m², as the mean of its two sides.", "Another cut of this face gives 4.0 J/m²."]}, "run_times": {"this_property": ["The learned potential PET-OMat, first guess at the structure, which DFT may not use (11 atoms): 8 s on 4 vCPUs (AMD EPYC).", "The learned potential PET-OMat, screening and relaxations of candidate slabs, 3 runs (at most 112 atoms): from 30 s (1 face) to 3.5 min (15 faces) on 16 vCPUs, summing to 5.0 min.", "r²SCAN relaxation in a fixed cell, 5 runs (cell with vacuum): from 31 s (11 atoms, 132 k-points, 5 steps) to 20 min (88 atoms, 24 k-points, 8 steps) on 16 vCPUs (AMD EPYC), summing to 53 min.", "r²SCAN single point (11 atoms, 306 k-points, cell with vacuum): 17 s on 4 vCPUs (AMD EPYC).", "r²SCAN single point, 8 runs: from 15 s (11 atoms, 1,800 k-points) to 5.3 min (88 atoms, 54 k-points, cell with vacuum) on 16 vCPUs, summing to 16 min.", "Together these used 20 vCPU-hours.", "These runs were for 5 cuts of its faces together."]}}